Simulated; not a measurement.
{"material": "A free film of tetragonal (P4₂/nmc) Hf0.5Zr0.5O2 with (001) faces, 6 layers of cations thick, at its crystal's own lattice, with 3 × (H2O taken up) on each face of the cell", "series": ["A free film of tetragonal (P4₂/nmc) Hf0.5Zr0.5O2 with (001) faces, 6 layers of cations thick, at its crystal's own lattice, with both faces ended alike. What changes is the ending.", "A free film of a compound in the phase tetragonal (P4₂/nmc) with (001) faces, 6 layers of cations thick, at its crystal's own lattice, with 3 × (H2O taken up) on each face of the cell. What changes is the compound.", "A free film of Hf0.5Zr0.5O2 with faces that come from the fluorite cube's {100}, 6 layers of cations thick, at its crystal's own lattice, with 3 × (H2O taken up) on each face of the cell. What changes is the phase and its face.", "A free film of tetragonal (P4₂/nmc) Hf0.5Zr0.5O2 with (001) faces, 6 layers of cations thick, at its crystal's own lattice, with n × (H2O taken up) on each face of the cell. What changes is the number n."], "method": "Plane-wave PAW DFT in VASP 6.6.1, with static nuclei and a 600 eV cutoff, on a neutral periodic film of Zr6Hf6O30H12 with 14 Å of vacuum and a dipole correction. It was cut from the crystal's r²SCAN+rVV10 structure (indexed on a cell of 3.580, 3.580 and 5.181 Å at 90.0°, 90.0° and 90.0°), with a face of 5.063 × 5.063 Å at 90.0°. Hf and Zr fill alternate planes, which cross the film. Energies are on a 2×2 k-mesh that is shifted off Γ. Levels are on a 2×2 one with Γ, which can miss a band's edge, and so are HSE06's energies, as differences from r²SCAN+rVV10's. One-shot HSE06 is HSE06's energy and levels on r²SCAN+rVV10's orbitals, without self-consistency. There is no vibrational energy, substrate or electrode. The learned potential PET-MAD, with an electrostatic term of ours, relaxed 633 arrangements of a face on 1 cut of the crystal, with the inside held, and then 76 whole films. It also relaxed 10 starts made from the forms that like films take at another thickness or strain, in a smaller cell or in a like compound, or from its own with Hf and Zr exchanged. This film comes from such a start. With steps from PET-MAD, r²SCAN+rVV10 relaxed 8 structures, and this is the lowest that keeps the phase. The others ended -0.73, -0.99, -1.04, -1.04, -1.08, -1.28 and -1.32 eV from it. One that only DFT keeps may have little or no barrier against leaving its phase. No larger cell was searched, and no other phase unless this film or a like one fell into it. Every atom was free, with no symmetry. The other functionals' values are single points on that structure and on its crystal's. By our own marks, a film keeps its phase if at most a twentieth of its middle layers' bonds break, as few are new, and as vectors they lie within 0.3 Å of the crystal's on average, and keep 40% of the differences between their lengths. A bond that moves by over 1.2 Å counts as broken.", "known_errors": ["r²SCAN+rVV10's adsorption energies of water, with no vibrations, against 10 heats measured on oxides' powders: 39% off on average (our mark is 25%), and 10 are too large in size; the changes between them are 59% off (mark 50%), and 26 of 33 go the right way. This missed our marks.", "r²SCAN+rVV10's adsorption energies of water and ammonia, with no vibrations, against 6 from thermal desorption off single faces of TiO2 and MgO: 24% off on average (our mark is 25%), and 5 are too large in size; the changes between them are 40% off (mark 50%), and 6 of 6 go the right way. This met our marks.", "r²SCAN+rVV10's surface energies with water, against 7 measured on powders: 62% off on average (our mark is 25%), and 0 are too large in size; the changes between them are 92% off (mark 50%), and 13 of 17 go the right way. This missed our marks.", "The crystals' ionisation energies in HSE06, one-shot or self-consistent, against 9 from photoemission on oxides and GaN: 7% off on average (our mark is 10%), and 3 are too large in size; the changes between them are 71% off (mark 50%), and 24 of 27 go the right way. This missed our marks.", "A search with twice the effort, from another seed, found a lower form, by over 0.02 J/m², in 3 of 34 films with an ending or moved ions that keep their phase. The largest gain was 0.09 J/m², or 8% of their mean surface energy.", "The records give the forms so found, but a film with no such start may have missed as much.", "With hydrogen on the faces, the levels depend on which of several nearly tied arrangements is lowest. In 33 of our first 94 watered films with several forms, those within 0.1 eV of each other differed by over 0.5 eV in the vacuum's step, and by up to 1.9 eV, or 30% of an ionisation energy.", "In PBEsol, Quantum ESPRESSO's energies for each area differ from VASP's by 1.1% on average, in 82 of our bare films.", "On average over the 306 of our bare Hf0.5Zr0.5O2 films that had both, one-shot HSE06 differs from self-consistent HSE06 by 0.2% in the energy for each area, +0.05 eV (+0.6%) in the ionisation energy and +0.13 eV (+2.4%) in the gap."], "doubts": ["Some of these results are doubtful; see the notes after them."], "thickness_at_the_crystal's_density_nm": 1.55, "r²SCAN+rVV10_phase": "Of the 48 bonds that its middle has as cut, it has broken 0, and it has made 0 new. As vectors they lie 0.02 Å from the crystal's, and have 98% of the differences between their lengths. The coordination there is 6.8. So it keeps its phase. It is only metastable, as another film that was found lies 1.32 eV a cell (110 meV per cation) lower in r²SCAN+rVV10, at the same lattice. Of the 48 bonds that that one's middle has as cut, it has broken 6, and it has made 0 new. As vectors they lie 0.63 Å from the crystal's, and have 161% of the differences between their lengths. The coordination there is 6.6. So it has left its phase, as it was cut. Of the compound's crystals that we calculated, each turned and strained to fit, the nearest to its middle is monoclinic (P2₁/c), with the atoms a root-mean-square 0.10 Å off, and the next is non-polar orthorhombic (Pbcn), at 0.36 Å.", "energies": {"about": "The film's energy over that of its crystal and the gases, for the area of its two faces, so it's their mean. The cell takes up 6 H2O, as free molecules at 0 K.", "surface_energy_J_per_m2": {"r²SCAN+rVV10": -0.324, "r²SCAN": -0.288, "PBEsol": -0.432, "LDA": -0.952, "one-shot HSE06": -0.057, "HSE06": -0.067}, "the_compound's_usual_phase": "monoclinic (P2₁/c)", "the_film's_energy_over_that_phase's_crystal_and_the_gases_meV_per_cation": {"r²SCAN+rVV10": 8.1, "r²SCAN": 37.0, "PBEsol": -8.4, "LDA": -169.3, "one-shot HSE06": 110.2, "HSE06": 106.5}, "its_own_crystal's_part_of_that_meV_per_cation": {"r²SCAN+rVV10": 94.5, "r²SCAN": 113.7, "PBEsol": 106.7, "LDA": 84.5, "one-shot HSE06": 125.5, "HSE06": 124.3}, "coverage": "11.70 × (H2O taken up) per nm²", "energy_of_the_change_from_the_bare_film_eV": {"for": "each (H2O taken up)", "r²SCAN+rVV10": -1.081, "r²SCAN": -0.914, "PBEsol": -0.974, "LDA": -1.416, "one-shot HSE06": -0.723, "HSE06": -0.728, "methods_agree_on_the_sign": "yes"}}, "r²SCAN+rVV10_stress": {"about": "The film's stress beyond its crystal's, as the mean of its two faces. It's positive where a face would shrink, and x is along the cell's first axis.", "surface_stress_N_per_m": {"xx": -1.11, "yy": -0.12, "xy": -1.62}}, "levels_eV": {"the_top's_vacuum_over_the_bottom's": {"r²SCAN+rVV10": -0.01, "r²SCAN": -0.01, "PBEsol": -0.01, "LDA": -0.01, "HSE06": -0.01}, "about_the_edges": "Against the vacuum beside each face. The film's own edges are its last filled and first empty levels, wherever in the film they lie. The crystal's edges are those of the bulk, placed by the mean potential at the middle layers' cations, so they leave out surface states and confinement.", "the_film's_own_edges": {"r²SCAN+rVV10": {"top": {"ionisation_energy": 5.61, "electron_affinity": 0.92}, "bottom": {"ionisation_energy": 5.62, "electron_affinity": 0.93}, "gap": 4.69}, "one-shot HSE06": {"top": {"ionisation_energy": 6.37, "electron_affinity": 0.53}, "bottom": {"ionisation_energy": 6.38, "electron_affinity": 0.54}, "gap": 5.84}, "HSE06": {"top": {"ionisation_energy": 6.34, "electron_affinity": 0.84}, "bottom": {"ionisation_energy": 6.35, "electron_affinity": 0.85}, "gap": 5.5}}, "the_crystal's_edges": {"r²SCAN+rVV10": {"top": {"ionisation_energy": 5.79, "electron_affinity": 0.99}, "bottom": {"ionisation_energy": 5.8, "electron_affinity": 1.0}, "gap": 4.81}, "one-shot HSE06": {"top": {"ionisation_energy": 6.51, "electron_affinity": 0.47}, "bottom": {"ionisation_energy": 6.52, "electron_affinity": 0.48}, "gap": 6.03}, "HSE06": {"top": {"ionisation_energy": 6.49, "electron_affinity": 0.55}, "bottom": {"ionisation_energy": 6.5, "electron_affinity": 0.56}, "gap": 5.94}}, "change_in_the_crystal's_ionisation_energy_from_the_bare_film_as_the_faces'_mean": {"r²SCAN+rVV10": -2.42, "one-shot HSE06": -2.42, "HSE06": -2.45, "methods_agree_on_the_sign": "yes"}}, "r²SCAN+rVV10_structure": {"about": "Coordinations are Hoppe's effective ones, with their weighted bond lengths. An anion's charge is Bader's, with its hydrogens'. A face's anions are those down to 1.2 Å under its outer layer of cations.", "space_group_within_0.05_A": "Pc", "its_cut_leaves_two_like_faces": true, "the_crystal": {"coordination": 6.7, "bond_A": 2.15, "bader_charge_e": 2.68, "anions": ["8 O on 4 cations at 2.22 Å, -1.34 e"]}, "layers_of_cations_from_the_top": {"coordination": [6.6, 6.8, 6.8, 6.8, 6.8, 6.6], "bond_A": [2.153, 2.151, 2.151, 2.151, 2.151, 2.153], "bader_charge_e": [2.67, 2.68, 2.68, 2.68, 2.68, 2.67]}, "spacings_between_them_A": [2.583, 2.588, 2.588, 2.588, 2.583], "their_changes_from_the_crystal's_percent": [-0.3, -0.1, -0.1, -0.1, -0.3], "each_face's_anions_and_any_foreign_ones_inside": {"top": ["1 O on 2 cations at 2.01 Å, -1.25 e", "2 O on 4 cations at 2.22 Å, -1.33 e", "2 OH on 2 cations at 2.25 Å, -0.69 e", "1 OH2 on 0 cations, -0.02 e", "1 OH2 on 2 cations at 2.44 Å, -0.01 e"], "bottom": ["1 O on 2 cations at 2.01 Å, -1.26 e", "2 O on 4 cations at 2.22 Å, -1.33 e", "2 OH on 2 cations at 2.25 Å, -0.69 e", "1 OH2 on 0 cations, -0.02 e", "1 OH2 on 2 cations at 2.44 Å, -0.02 e"]}, "cell_A": [[5.063, 0.0, 0.0], [0.0, 5.063, 0.0], [0.0, 0.0, 35.3]], "fractional_positions": {"H": "0.7009 0.1207 0.8019; 0.7380 0.1381 0.7580; 0.1603 0.2302 0.7510; 0.7816 0.7401 0.7472; 0.0110 0.4686 0.7279; 0.5229 0.0279 0.7116; 0.5242 0.5278 0.2884; 0.0125 0.9685 0.2721; 0.7829 0.2400 0.2527; 0.1618 0.7300 0.2489; 0.7395 0.6372 0.2420; 0.7027 0.6205 0.1981", "O": "0.8181 0.0703 0.7818; 0.1525 0.3113 0.7263; 0.8212 0.6653 0.7226; 0.6666 0.1675 0.7115; 0.3082 0.8129 0.7099; 0.2508 0.2534 0.6549; 0.7424 0.7504 0.6526; 0.7585 0.2500 0.6398; 0.2359 0.7536 0.6391; 0.2466 0.2533 0.5808; 0.7473 0.7534 0.5801; 0.7486 0.2529 0.5663; 0.2447 0.7532 0.5659; 0.2449 0.2506 0.5074; 0.7476 0.7531 0.5070; 0.7480 0.2531 0.4930; 0.2445 0.7508 0.4926; 0.2442 0.2536 0.4341; 0.7490 0.7541 0.4336; 0.7470 0.2544 0.4199; 0.2472 0.7539 0.4191; 0.2371 0.2536 0.3609; 0.7600 0.7506 0.3602; 0.7436 0.2510 0.3474; 0.2525 0.7532 0.3451; 0.3098 0.3129 0.2900; 0.6680 0.6674 0.2885; 0.8226 0.1653 0.2773; 0.1540 0.8113 0.2737; 0.8193 0.5690 0.2182", "Zr": "0.4945 0.5152 0.6840; 0.4996 0.0059 0.6105; 0.4957 0.5034 0.5366; 0.4951 0.0040 0.4634; 0.5001 0.5071 0.3893; 0.4960 0.0152 0.3159", "Hf": "0.0042 0.9879 0.6822; 0.9936 0.5006 0.6094; 0.9954 0.0011 0.5367; 0.9949 0.5016 0.4633; 0.9939 0.0019 0.3907; 0.0058 0.4879 0.3177"}}, "notes_on_the_results": {"doubts": ["Any faces with which it leaves its phase are passed over, so its faces needn't be those that it has at other thicknesses.", "The bare film that its change counts from is only metastable, 0.13 J/m² over one that has left the phase, in r²SCAN+rVV10.", "No barrier towards the lower film was calculated, so this one may only rest on a shoulder on the way there.", "Some of its molecules are on no cation, and can turn at little cost, so its levels and the vacuum's step are those of just one of many nearly tied arrangements."]}, "run_times": ["a crystal's r²SCAN+rVV10 relaxation in VASP, with steps from PET-MAD, 6 runs (12 to 24 atoms): 246 to 776 s each on 16 vCPUs (AMD EPYC, Intel Xeon).", "a search of the faces with the learned potential PET-MAD, 5 runs (36 to 54 atoms): 181 to 791 s each on 16 vCPUs (AMD EPYC, Intel Xeon).", "a film's r²SCAN+rVV10 relaxation in VASP, with steps from PET-MAD, 11 runs (36 to 54 atoms): 486 to 2,187 s each on 16 vCPUs (AMD EPYC, Intel Xeon).", "relaxations with the learned potential PET-MAD, 6 runs (36 to 54 atoms): 42 to 94 s each on 8 vCPUs (AMD EPYC, Intel Xeon).", "a film's single points in VASP, in r²SCAN+rVV10, r²SCAN, PBEsol and the LDA, with Bader's charges by critic2, 2 runs (36 to 54 atoms): 443 to 1,077 s each on 16 vCPUs (AMD EPYC, Intel Xeon).", "a film's one-shot HSE06 single point in VASP, after one in r²SCAN+rVV10, 2 runs (36 to 54 atoms): 294 to 826 s each on 16 vCPUs (AMD EPYC, Intel Xeon).", "a film's HSE06 single point in VASP, after one in r²SCAN+rVV10, 2 runs (36 to 54 atoms): 1,664 to 3,939 s each on 32 vCPUs (AMD EPYC).", "a crystal's single points in VASP, in r²SCAN+rVV10, r²SCAN, PBEsol and the LDA, with Bader's charges by critic2 (12 atoms): 248 s on 8 vCPUs (AMD EPYC).", "a crystal's one-shot HSE06 single point in VASP, after one in r²SCAN+rVV10, 3 runs (12 atoms): 81 to 210 s each on 8 vCPUs (AMD EPYC, Intel Xeon).", "a crystal's HSE06 single point in VASP, after one in r²SCAN+rVV10 (12 atoms): 675 s on 16 vCPUs (Intel Xeon).", "a crystal's single points in VASP, in r²SCAN+rVV10, r²SCAN, PBEsol and the LDA, with Bader's charges by critic2, 2 runs (12 atoms): 173 to 322 s each on 16 vCPUs (AMD EPYC).", "a crystal's HSE06 single point in VASP, after one in r²SCAN+rVV10, 2 runs (12 atoms): 929 to 1,225 s each on 32 vCPUs (AMD EPYC).", "a molecule's r²SCAN+rVV10 relaxation in VASP, and its single points in the other functionals (3 atoms): 457 s on 16 vCPUs (AMD EPYC)."]}